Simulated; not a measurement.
{"formula": "La4Ag2S", "space_group": "C2/m", "property": "magnetic moments under pressure", "method": {"name": "r²SCAN, from cells of slightly less and more volume with the shape and atoms relaxed, at 0 K", "program": "dft", "known_error": "In our tests of r²SCAN on three strongly magnetic metals, the net moment's fall with pressure was within 12% of the measured one in two of them, but three times too small in YFe₂, and in 29 crystals whose d ln m/d ln V was 1 or more, another meta-GGA found no magnetic order in half, and typically differed by a factor of two in the rest."}, "caution": "Some of these results are doubtful; see the notes after them.", "structure": {"cell": {"a": 13.794, "b": 4.179, "c": 8.94, "beta": 124.86}, "sites": [["La", "4i", 0.0948, 0, 0.3871], ["La", "4i", 0.3351, 0, 0.9251], ["Ag", "4i", 0.3827, 0, 0.3244], ["S", "2a", 0, 0, 0]], "relaxed_in": "r²SCAN", "starting_structure": "a calculated one from the Alexandria database"}, "values": {"log_moment_slope_with_log_volume": null, "hydrostatic_bulk_modulus_GPa": 49.1}, "ground_state": {"method": "r²SCAN", "program": "dft", "energy_above_hull_meV_per_atom": 45, "magnetic_order": "ferromagnetic", "kind_of_order_is_decided_in_this_method": false}, "notes_on_the_results": {"notes": ["With 2% less and more volume (steps of 0.02 in ln V), and the shape and atoms relaxed, in the same magnetic order, the pressure changes by +1.02 and −0.94 GPa, which is a bulk modulus of 49.1 GPa. Each 1% of volume changes a by 0.50%, b by 0.29% and c by 0.32%, and the angles too.", "The integral of the spin density's size, which is 0.24 μB per atom, changes by −1.30% when squeezed and by +0.63% when stretched. Those make no single slope, as where the spin state changes. The squeezed side alone gives a d ln m/d ln V of 0.65 and the stretched side 0.32, and neither counts as a result.", "The remaining notes are on the crystal's structure and ground state.", "The magnetic order is undecided, since a rougher run with opposed spins, which are slight within the atomic spheres, ended near or below parallel spins and wasn't followed up. DFT often gives a metal weak moments that the real one lacks, so this one's may not be real."]}, "run_times": {"this_property": ["r²SCAN relaxation in a fixed cell, 9 runs (7 atoms, 450 k-points, spin-polarised): from 69 s (2 steps) to 2.9 min (4 steps) on 16 vCPUs (Intel Xeon), summing to 15 min."]}}